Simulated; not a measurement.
{"formula": "Tl3Cd2MnF9", "space_group": "P-3m1", "property": "altermagnetism and spin splitting", "method": {"name": "r²SCAN+U (U = 1.7 eV on Mn)", "program": "dft", "known_error": "Its classing of a given order agreed with a second analysis for all 137 antiferromagnets in our tests, so it is as sure as the calculated order and structure."}, "notes": ["These values belong to the calculated collinear order, which may well not be the real one, and another order would have others.", "The values leave out spin–orbit coupling.", "The remaining notes are on the crystal's structure and ground state.", "In our tests on five chlorides and bromides, the gap in r²SCAN with a U was up to 1.5 eV too narrow. We have tested no fluoride, whose gap may be several eV too narrow.", "With spin–orbit coupling a gap in r²SCAN+U is usually too narrow, so it needn't be nearer the real one than the gap without.", "r²SCAN+U can choose the wrong magnetic order, or give one to a crystal that really has none."], "caution": "The crystal's structure or ground state is in some doubt; see the notes after the results.", "values": {"is_altermagnet": false, "largest_spin_moment_within_a_sphere_μB": 4.24}, "structure": {"cell": {"a": 6.153, "c": 7.534}, "sites": [["Tl", "1a", 0, 0, 0], ["Tl", "2d", "1/3", "2/3", 0.3301], ["Cd", "2d", "1/3", "2/3", 0.8254], ["Mn", "1b", 0, 0, 0.5], ["F", "3e", 0.5, 0, 0], ["F", "6i", 0.1615, 0.8385, 0.6605]], "relaxed_in": "r²SCAN+U (U = 1.7 eV on Mn)", "starting_structure": "a calculated one from the Alexandria database"}, "ground_state": {"method": "r²SCAN+U", "program": "dft", "energy_above_hull_meV_per_atom": 3, "magnetic_order": "antiferromagnetic"}, "notes_on_the_results": {"notes": ["In the calculated order, spins are opposed in 2/3 of the Mn–Mn pairs at 6.15 Å and in all at 7.53 Å. The real crystal's pattern can be another.", "It isn't an altermagnet, since a translation takes one spin's atoms to the other's, which makes the two spins' bands the same at every k-point. None of the orders that were searched is one.", "The remaining notes are on the crystal's structure and ground state.", "The ground state's band edges weren't searched for again with spin–orbit coupling, so its gap with that may be too wide."]}}